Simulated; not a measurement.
{"formula": "In2O3", "space_group": "R-3c", "property": "point defect", "of": {"defect": "O vacancy"}, "method": {"name": "HSE06 supercell at one k-point, with the atoms held where r²SCAN left them after a search in PBEsol, and corrected for its size", "program": "VASP 6.6.1, with our DFT code for the band gap and the permittivities, and pydefect 0.10.1 for the correction", "known_error": "Seven anion vacancies' levels were 0.5 eV from measured ones on average."}, "notes": ["Charges from +2 to 0 were calculated, in a supercell of 60 atoms whose images lie 9.7 Å apart. There, at one mean-value k-point, away from Γ, VASP relaxed six defect structures with PBEsol, and then, with r²SCAN, the best at each charge that the defect held. A relaxation stops, often at its first step in the second functional, once it is predicted to gain under 4 meV more in the first or 8 meV in the second, and that gain is counted. One that runs out of steps may have up to 50 meV left. The size correction (after Kumagai and Oba) uses a static permittivity of 11.1 to 14.0 by axis.", "The remaining notes are on the crystal's structure and ground state.", "The measured crystal that matches it was made under high pressure, and may be only metastable at normal pressure.", "A real form can lie above another if it is made at high pressure or temperature. DFT can also misrank two forms, as r²SCAN puts rutile above anatase, and hcp Co above bcc.", "The gap of an oxide of Zn, Cd, In or tetravalent Sn in r²SCAN is often half the real one."], "caution": "Some of these results are doubtful; see the notes after them.", "values": {"host_band_gap_eV": 2.74, "stable_charges": [2, 1, 0], "further_charges_may_be_stable": true, "transition_levels": [{"charges": "+2/+1", "above_valence_band_eV": 2.54, "below_conduction_band_eV": 0.2}, {"charges": "+1/0", "above_valence_band_eV": 2.58, "below_conduction_band_eV": 0.16}]}, "structure": {"cell": {"a": 5.508, "c": 14.561}, "sites": [["In", "12c", 0, 0, 0.143], ["O", "18e", 0.2966, 0, 0.25]], "relaxed_in": "r²SCAN", "starting_structure": "a measured one from the Crystallography Open Database"}, "ground_state": {"method": "r²SCAN", "program": "our DFT code", "energy_above_hull_meV_per_atom": 21, "magnetic_order": "none"}, "notes_on_the_results": {"notes": ["VASP then ran HSE06 on three of the defect's structures and on the perfect cell, with the atoms held. Those are the states that were stable in r²SCAN or might become so, and the hybrid hasn't tested any other charge. The valence-band top is the perfect cell's highest level, moved by r²SCAN's step from its k-point to the true top, and the gap of 2.7 eV is HSE06's by our DFT code.", "As the Fermi level rises through the gap, the defect's charge goes from +2 to +1, then 0. (+2/+1) lies 2.54 eV above the valence-band top and 0.20 eV below the conduction-band bottom. (+1/0) lies 2.58 eV above the valence-band top and 0.16 eV below the conduction-band bottom. No negative state was found to be stable in the gap.", "Counting from the valence-band top, the study from r²SCAN's energies, in the same gap, has (+2/+1) at 2.46 eV; (+1/0) at 2.59 eV.", "At a charge of +2, its 4 nearest In (at first 2.13 to 2.26 Å away) move about 0.2 Å outwards. At a charge of +1, with one unpaired electron, its 4 nearest In (at first 2.13 to 2.26 Å away) move about 0.05 Å outwards. At a charge of 0, its 4 nearest In (at first 2.13 to 2.26 Å away) move by up to 0.1 Å outwards and 0.2 Å inwards.", "No run was made at a negative charge, since the search stops where PBEsol shows no level of the defect's own for more electrons, so such a state isn't ruled out.", "The charge +1 is stable by only 0.02 eV, which is within this method's error, so it may not be stable at all. HSE06 often makes so wide a gap too narrow, by a few tenths of an eV or, in the widest, by over 2 eV, so levels may lie further from one edge or both than is given, and one just inside the true gap may be missed.", "The remaining notes are on the crystal's structure and ground state.", "The crystal lies 21 meV per atom above another structure of this formula, a measured one (COD 2310009) in space group Ia-3."]}, "run_times": {"this_property": ["Our DFT code, r²SCAN single point (10 atoms, 4×4×4 k-mesh): 6 s on 4 vCPUs (Intel Xeon Platinum 8488C).", "Our DFT code, HSE06 single point with band energies, 2 runs (10 atoms, 4×4×4 k-mesh, bands at 1 k-point): 9 to 13 s each on 16 vCPUs (AMD EPYC).", "Our DFT code, r²SCAN single point with band energies (10 atoms, 196 k-points, bands at 4 k-points): 11 s on 4 vCPUs (Intel Xeon).", "Our DFT code, r²SCAN DFPT Γ-point phonons, permittivity and Born charges with their ground state (10 atoms, 5×5×5 k-mesh, further k-points of its own for the field's response): 52 s on 4 vCPUs (Intel Xeon 6975P-C).", "pydefect, finite-size charge corrections, 8 runs: 2 to 3 s each on 4 vCPUs, summing to 18 s.", "Its runs, timed or not, include those on the perfect crystal, and the semilocal search for the defect's structures."]}}